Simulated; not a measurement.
{"formula": "Nb2W3Mo2", "space_group": "R-3m", "property": "phonon-limited electrical resistivity", "method": {"name": "Harmonic phonons and their coupling to the electrons by linear response in r²SCAN, without spin–orbit coupling, and then the Boltzmann equation, whose result our own script scales to the converged plasma energy", "program": "dft", "known_error": "In our tests it gave 0.35 to 1.6 times the measured resistivities of 37 compounds, and typically 0.85 times."}, "notes": ["W and Mo are ordered here on sites with like surroundings, over which a real sample may mix them at random. The resistivity is the ordered model's. Scattering by disorder is left out, and can far outweigh the phonons', so the disordered alloy's may be many times higher.", "The mesh of phonons stands for a supercell 12 Å wide. The electrons' smearing of 0.4 eV, with which the phonons were calculated, can hide a weak charge-density wave. For the sums over the Fermi surface, the phonons and their coupling were interpolated onto a much denser mesh.", "The resistivity that is given without an axis is the inverse of the conductivity's mean over directions, the mean free path is a mean too, and the plasma energy a root mean square.", "The wire is a square one along the best of three directions at right angles, whose walls scatter every electron diffusely. Wires in other directions may differ: in our two tests on cubic metals, they gave up to 7% more in NiAl, and about twice as much in ReO₃.", "Spin–orbit coupling is left out, which may matter with W.", "In our tests on 20 superconductors, λ in r²SCAN was typically 1.5 times the value inferred from experiment."], "caution": "Some of these results are doubtful; see the notes after them.", "structure": {"cell": {"a": 4.517, "c": 19.381}, "sites": [["Nb", "6c", 0, 0, 0.4268], ["W", "3a", 0, 0, 0], ["W", "6c", 0, 0, 0.1441], ["Mo", "6c", 0, 0, 0.2853]], "relaxed_in": "r²SCAN", "starting_structure": "a calculated one from the Alexandria database"}, "values": {"resistivity_300K_microohm_cm": 5.5, "resistivity_by_axis_300K_microohm_cm": {"a": 5.2, "c": 6.2}, "resistivity_rise_300K_percent_per_K": 0.38, "resistivity_77K_microohm_cm": 0.65, "resistivity_of_8nm_wire_along_best_of_three_axes_300K_microohm_cm": 16, "current_weighted_mean_free_path_300K_nm": 19, "drude_lifetime_300K_fs": 20, "electronic_thermal_conductivity_by_wiedemann_franz_300K_W_per_m_K": 130, "plasma_energy_eV": 6.6, "plasma_energy_by_axis_eV": {"a": 6.8, "c": 6.3}, "root_mean_square_fermi_speed_1e6_m_per_s": 0.8, "states_of_both_spins_at_fermi_level_per_eV_per_atom": 0.43, "electron_phonon_coupling_lambda": 0.23, "transport_electron_phonon_coupling": 0.22, "phonon_energy_below_which_half_of_the_transport_coupling_lies_meV": 22, "phonon_energy_below_which_half_of_the_resistivity_at_77K_lies_meV": 20}, "ground_state": {"method": "r²SCAN", "program": "dft", "energy_above_hull_meV_per_atom": 1, "magnetic_order": "none"}, "notes_on_the_results": {"notes": ["In μΩ cm, the resistivity is 1207 times the transport coupling, λ_tr, over the square of the plasma energy in eV, times 0.93 for how fully 300 K excites the phonons, and times 0.95 for the rest: the current favours the states that scatter least, and the bands change within kT of the Fermi level. The rise with temperature and the value at 77 K are by Ziman's formula, which at 77 K lay 10 to 80% above the full Boltzmann equation in our tests.", "The mean free path isn't scaled to the converged plasma energy, and its convergence with the mesh for the Fermi surface wasn't checked. With an eighth of the points on the mesh for the Fermi surface, the resistivity comes out within 1%, and the wire's differs by under 1%. The full mesh's density of states is within 3% of the converged one. The phonons' own mesh wasn't refined. At q = (0, 0, 1.5) and q = (0.5, 0, 0.5) in the reciprocal axes of the cell that is given, where a distortion would double the primitive cell, the phonons are merely interpolated, so an instability there could be missed."]}, "run_times": {"this_property": ["r²SCAN single point, 2 runs (7 atoms): 7 s (108 k-points) and 18 s (864 k-points) on 4 vCPUs (Intel Xeon).", "r²SCAN relaxation (7 atoms, 320 k-points, 5 steps): 20 s on 4 vCPUs (Intel Xeon).", "r²SCAN DFPT electron–phonon coupling with its ground state, Boltzmann resistivity and Eliashberg equations (7 atoms, 432 k-points, 16-point q-mesh, 8,192-point fine k- and q-mesh): 8.0 min on 60 vCPUs (Intel Xeon).", "Together these used 8.1 vCPU-hours."]}}